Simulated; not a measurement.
{"formula": "CaSiO3", "space_group": "C2/c", "property": "point defect", "of": {"defect": "La on Ca's site", "site": ["Ca", "4a", 0, 0, 0]}, "method": {"name": "r²SCAN supercell at one k-point, searched from several starting structures in PBEsol, corrected for its size, and set against HSE06's band edges", "program": "VASP 6.6.1, with our DFT code for the band edges and the permittivity, and pydefect 0.10.1 for the correction", "known_error": "Twenty donors' levels were 0.15 eV from measured ones on average, but the seven deeper than 0.1 eV were 0.4 off and the worst 1.4; formation energies were 0.5 eV off for Schottky and Frenkel pairs, nearly all in halides, and a like calculation of neutral oxygen vacancies was 0.8 eV off."}, "notes": ["The remaining notes are on the crystal's structure and ground state.", "A real form can lie above another if it is made at high pressure or temperature. DFT can also misrank two forms, as r²SCAN puts rutile above anatase, and hcp Co above bcc.", "The gap in r²SCAN is typically 20 to 30% too narrow, by our tests."], "caution": "Some of these results are doubtful; see the notes after them.", "structure": {"cell": {"a": 6.826, "b": 11.846, "c": 19.59, "beta": 90.65}, "sites": [["Ca", "4a", 0, 0, 0], ["Ca", "4e", 0, 0.0045, 0.25], ["Ca", "4e", 0, 0.3288, 0.25], ["Ca", "4e", 0, 0.6578, 0.25], ["Ca", "8f", 0.0111, 0.3355, 0.5004], ["Si", "8f", 0.0933, 0.1703, 0.6279], ["Si", "8f", 0.2016, 0.2027, 0.1222], ["Si", "8f", 0.2066, 0.4615, 0.1249], ["O", "8f", 0.0517, 0.0574, 0.8739], ["O", "8f", 0.0561, 0.2815, 0.8748], ["O", "8f", 0.1096, 0.3327, 0.1237], ["O", "8f", 0.1452, 0.1491, 0.1936], ["O", "8f", 0.1523, 0.1546, 0.0479], ["O", "8f", 0.1547, 0.4876, 0.6974], ["O", "8f", 0.1581, 0.4849, 0.5524], ["O", "8f", 0.1911, 0.1721, 0.7022], ["O", "8f", 0.2009, 0.1703, 0.5565]], "relaxed_in": "r²SCAN", "starting_structure": "a measured one from the Crystallography Open Database"}, "values": {"host_band_gap_eV": 6.54, "stable_charges": [1, 0], "further_charges_may_be_stable": true, "transition_levels": [{"charges": "+1/0", "above_valence_band_eV": null, "below_conduction_band_eV": null}], "formation_energy_with_fermi_level_at_valence_band_top_eV": {"+1": -4.1, "0": null}, "formation_energy_with_fermi_level_in_mid_gap_eV": -0.83, "growth_for_these_energies": {"favours_the_defect": "most", "chemical_potentials_from_elements_at_0_K_eV": {"La": -3.32, "Ca": -2.69}, "in_equilibrium_with": ["elemental Si", "solid La₂Si₂O₇ from the Materials Project", "solid CaLa₄Si₃O₁₃ from the Materials Project"]}, "unpaired_electrons": {"+1": 0, "0": 1}}, "ground_state": {"method": "r²SCAN", "program": "our DFT code", "energy_above_hull_meV_per_atom": 17, "magnetic_order": "none"}, "notes_on_the_results": {"notes": ["Charges from +1 to −1 were calculated, in a supercell of 180 atoms whose images lie 11.8 Å apart. There, at one mean-value k-point, away from Γ, VASP relaxed 13 defect structures with PBEsol, and then, with r²SCAN, the best at each charge that the defect held. A relaxation stops, often at its first step in the second functional, once it is predicted to gain under 4 meV more in the first or 8 meV in the second, and that gain is counted. One that runs out of steps may have up to 50 meV left. The size correction (after Kumagai and Oba) uses a static permittivity of 7.6 to 10.1 by axis. Of three sites it is on the one that is lowest at a charge of +1, by 0.01 and 0.01 eV in PBEsol. Its other charges were started only there, and on another site its levels may differ. Of the five sites that Ca has, only three were calculated.", "Aligned by the mean electrostatic potential, HSE06's valence-band top lies 0.79 eV below r²SCAN's, and its conduction-band bottom 0.30 eV above r²SCAN's, whose gap is 5.45 eV with the supercell's settings. Unless it is said below, a deep level stays put while those edges move, so its depth changes by that edge's shift.", "The charges' crossing (+1/−1) lies 5.84 eV above the valence-band top.", "At a charge of +1, it has 8 O at 2.37 to 2.63 Å, where Ca had 8 O at 2.30 to 2.67 Å. At a charge of −1, it has 7 O at 2.12 to 2.78 Å, where Ca had 8 O at 2.30 to 2.67 Å (of which 1 O is now 2.64 Å away), and lies 0.4 Å off the site, and one O atom has moved 1.0 Å off its site. At a charge of 0 the defect has the localised electron. 100% of its orbital is on one La. The La's 8 bonds to O, of 2.37 to 2.63 Å, lengthen by between 0.07 and 0.19 Å.", "The following capture's numbers are only for information, and aren't settled, since the energy of one of its two charges isn't. At a charge of 0 the defect can capture a hole from the valence-band top, which frees 5.21 eV. The atoms then move, by 2.6 amu^½ Å in mass-weighted distance, and give 1.32 eV to phonons, so the emission peaks at 3.89 eV. Of that relaxation, 0.35 eV is the correction for the cell's size, mostly for the ions' polarisation beyond it. The motion and its forces are only those within the cell. By the forces that set off that motion, the phonons' mean energy is 68 meV, and so the Huang–Rhys factor is 19. That makes the band 0.71 eV wide at half its height in the cold, and 0.76 eV at 300 K. The two states' parabolas cross 2.9 eV up, which is the classical barrier to capture without light. Any error in HSE06's gap passes into these energies.", "Where La has a partly filled d or f shell, its levels are less sure, since r²SCAN misplaces such a shell. At a charge of −1 the extra electrons spread widely from each of the search's usual starting structures that settled in PBEsol, whose conduction band lies too low. So four distorted starting structures were relaxed again at a k-point where that band lies 0.48 eV higher. The lowest structure that kept those electrons localised was relaxed in r²SCAN at the usual k-point, and kept them there too.", "At a charge of 0 the electron settles on La, whose empty 4f levels r²SCAN puts too low, so that charge's energy and levels aren't settled. Whether a charge more negative than 0 is stable isn't known, since that turns on an energy that this method can't give.", "These numbers aren't settled, and are only for information. With the Fermi level at the valence-band top, the formation energy came out at 1.11 eV at a charge of 0 and 7.58 eV at −1. A localised carrier's energy is from an orbital of the distorted cell without it, and moves with its band edge from r²SCAN to HSE06. Counted from the valence-band top, the runs put the level (+1/0) at 5.21 eV and the level (0/−1) at 6.47 eV.", "O₂ is taken as no richer than at 1000 K and 1 bar, and all else is at 0 K. With the Fermi level less than 4.10 eV above the valence-band top its energy is below zero, so it would form until it had pushed the Fermi level back.", "Only the nearest neighbours are listed, so longer bonds may be left out. HSE06 often makes so wide a gap too narrow, by a few tenths of an eV or, in the widest, by over 2 eV, so levels may lie further from one edge or both than is given, and one just inside the true gap may be missed. The edges' error also passes into the formation energies of charged states, and of those with a shallow or localised carrier.", "The remaining notes are on the crystal's structure and ground state.", "The crystal lies 17 meV per atom above another structure of this formula, a measured one (COD 9005777) in space group P-1."]}, "run_times": {"this_property": ["Our DFT code, r²SCAN single point (60 atoms, 12 k-points): 9 s on 16 vCPUs (AMD EPYC).", "Our DFT code, HSE06 single point (60 atoms, 9 k-points): 1.7 min on 32 vCPUs (AMD EPYC).", "Our DFT code, r²SCAN single point with band energies (60 atoms, 30 k-points, bands at 4 k-points): 29 s on 16 vCPUs (AMD EPYC).", "Our DFT code, r²SCAN DFPT Γ-point phonons, permittivity and Born charges with their ground state (60 atoms, 12 k-points, further k-points of its own for the field's response): 4.5 min on 16 vCPUs (AMD EPYC).", "pydefect, finite-size charge corrections, 20 runs: 2 to 5 s each on 4 vCPUs (AMD EPYC), summing to 72 s.", "Its runs, timed or not, include those on the perfect crystal, and any on an element, but not those behind its hull of competing phases."]}}